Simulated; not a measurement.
{"formula": "Y12MgCo6", "space_group": "Im-3", "property": "orbital make-up of the electronic states", "method": {"name": "r²SCAN, with Löwdin's projections of the states", "program": "our DFT code", "known_error": "In our tests on 61 crystals, our DFT code and VASP agreed within 0.05 eV on a centre and 1 point on a share nine times in ten, but another choice of orbitals often changes a share by 10 to 60% of itself, and typically moves a centre by 0.1 eV, or by 0.3 for an early metal's d and 0.7 for a metal's p."}, "notes": ["Our DFT code projects the states on free atoms' orbitals, made orthogonal by Löwdin's method, and our own script averages over energy, so counts and shares are approximate.", "A shell's centre is the mean energy of the middle 80% of its filled states, over all its element's atoms, and its marks are the means around their 10% and 90% points. Its count includes its share of the bonds, so a formally empty shell has one too.", "Energies are from the Fermi level, and states are counted down to −12 eV, or −17 for Y 4d. A shell may have gaps between its marks, so its centre is a mean and needn't be a level. Weight in a distant band can pull a mark far out, and the centre too.", "Densities of states are of both spins, and are converged to about 5%, except beside narrow peaks and in dips. Those at the Fermi level are averaged over about 0.1 eV, so beside a steep edge they take in its tail.", "The rest of the states lies in shells that aren't named, such as most elements' outer s, or in no orbital, as between the atoms. Most metals' empty p shells aren't projected on, so their neighbours' counts and shares take in part of that weight.", "The d shell of Y is wide enough to take in part of the neighbours' states, so its weight in the filled states and at the Fermi level can be too high.", "The remaining notes are on the crystal's structure and ground state.", "r²SCAN puts the magnetic metals Cr, Fe and Co too low in energy beside many of their compounds, so one that has been made can seem unstable, most of all where that element is among its competing phases.", "r²SCAN can give a metal moments that are too large, or that the real one lacks, and can choose the wrong order."], "values": {"filled_shells": {"Y 4d": {"electrons_per_atom": 2.1, "centre_eV": -1.4, "lower_mark_eV": -2.9, "upper_mark_eV": -0.2}, "Co 3d": {"electrons_per_atom": 7.9, "centre_eV": -1.8, "lower_mark_eV": -3.0, "upper_mark_eV": -0.7}}, "states_at_the_fermi_level_per_eV_per_atom": 1.02, "mean_states_per_eV_per_atom_in_ranges_from_the_fermi_level": {"−1.5 to 0 eV": 1.25, "−0.3 to 0 eV": 1.06, "0 to 0.3 eV": 0.73, "0 to 1.5 eV": 1.08}, "shares_at_the_fermi_level_percent": {"Y 4d": 62, "Co 3d": 21, "the rest": 16}, "states_at_the_fermi_level_per_eV_per_atom_of_its_element": {"Y 4d": 1.0, "Co 3d": 0.69}}, "structure": {"cell": {"a": 9.804}, "sites": [["Y", "24g", 0, 0.1916, 0.3053], ["Mg", "2a", 0, 0, 0], ["Co", "12e", 0.1108, 0, 0.5]], "relaxed_in": "r²SCAN", "starting_structure": "a calculated one from the Alexandria database"}, "ground_state": {"method": "r²SCAN", "program": "our DFT code", "energy_above_hull_meV_per_atom": 26, "magnetic_order": "ferrimagnetic"}, "notes_on_the_results": {"notes": ["Within 1.5 eV of the Fermi level the density of states, per eV and atom and averaged over about 0.1 eV, is highest (1.88) at −1.15 eV. It stays above half of that from −2.58 to −0.93 eV, which reaches beyond those 1.5 eV. Within 1.5 eV of the Fermi level it is lowest (0.61) at +0.20 eV."]}, "run_times": {"this_property": ["Our DFT code, r²SCAN single point with density of states (19 atoms, 5×5×5 k-mesh, 10×10×10 k-mesh for the density of states, spin-polarised): 68 s on 16 vCPUs (AMD EPYC)."]}}